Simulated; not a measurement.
{"formula": "LiAlAs2O7", "space_group": "C2", "property": "relaxed structure and formation energy", "method": {"name": "r²SCAN", "program": "dft", "known_error": "On oxides and halides in our tests, it missed measured formation enthalpies by 0.07 eV per atom and volumes by 1% on average. Its competing phases and elements may have used any of our builds. Put on one zero, their energies agreed within 0.13 meV per atom in nine of ten, but about one magnetic run in fifty ended in another state."}, "notes": ["A learned potential took the relaxation's first steps, and DFT finished it. No distortion of lower symmetry was looked for, except any that an order of spins or orbitals brings, so the crystal may be unstable against one.", "The hull is built from a list of measured and predicted phases of these elements, in the same method. Most of those were relaxed by a learned potential and then loosely by DFT, which in a few left the potential's cell as it was.", "A label such as O1 counts that element's sites, in the structure's order.", "The formation energy is relative to bcc Li, fcc Al, black As (not its usual form) and O₂ molecules.", "Our list of phases has no other structure of this formula, so none was compared.", "The gap in r²SCAN is typically 20 to 30% too narrow, by our tests."], "structure": {"cell": {"a": 6.595, "b": 8.008, "c": 4.642, "beta": 104.28}, "sites": [["Li", "2a", 0, 0, 0], ["Al", "2a", 0, 0.3749, 0], ["As", "4c", 0.2142, 0.7175, 0.406], ["O", "2b", 0, 0.8115, 0.5], ["O", "4c", 0.1056, 0.1972, 0.2706], ["O", "4c", 0.1487, 0.5302, 0.2641], ["O", "4c", 0.2459, 0.3583, 0.8418]], "relaxed_in": "r²SCAN", "before_relaxation": {"source": "a calculated one from the Materials Project", "space_group": "C2", "cell": {"a": 6.685, "b": 8.144, "c": 4.707, "beta": 104.14}, "sites": [["Li", "2a", 0, 0, 0], ["Al", "2a", 0, 0.3759, 0], ["As", "4c", 0.2157, 0.7172, 0.4056], ["O", "2b", 0, 0.8116, 0.5], ["O", "4c", 0.1042, 0.1977, 0.268], ["O", "4c", 0.152, 0.5297, 0.2615], ["O", "4c", 0.2446, 0.3604, 0.8406]]}}, "values": {"formation_energy_eV_per_atom": -1.979, "energy_above_hull_meV_per_atom": 0, "cohesive_energy_eV_per_atom": 4.78, "band_gap_eV": 4.32, "gap_is_direct": false, "least_direct_gap_eV": 4.39, "density_g_per_cm3": 4.13, "volume_Å3_per_atom": 10.8, "magnetic_order": "none", "dimensions_of_bonding": 3, "is_polar": true, "nearest_neighbours_Å": {"As–O": 1.65, "Al–O": 1.85, "Li–O": 2.01}, "neighbours": {"Li": "6 O (2 at 2.01, 2 at 2.03 and 2 at 2.77 Å) [2 more O at 2.89 Å]", "Al": "6 O (2 at 1.85, 2 at 1.91 and 2 at 1.94 Å) [AlO₆ octahedron, angles 84 to 99°]", "As": "4 O (1 at 1.65, 2 at 1.68 and 1 at 1.75 Å) [AsO₄ tetrahedron, angles 99 to 119°]", "O1": "2 As at 1.75 Å (129° apart) and 2 Li at 2.77 Å", "O2 and O4": "1 As at 1.68 Å, 1 Al at 1.91 to 1.94 Å and 1 Li at 2.01 to 2.03 Å", "O3": "1 As at 1.65 Å and 1 Al at 1.85 Å (As–O–Al 157°)"}, "shortest_distances_of_other_pairs_Å": {"Li–Al": 3.0, "Li–As": 3.06}, "lowest_mixture_of_other_formulas": [{"formula": "AlAsO4", "space_group": "P3_121", "share_of_atoms": 0.545, "formation_energy_eV_per_atom": -2.175, "structure_is_from": "the Materials Project"}, {"formula": "LiAsO3", "space_group": "R-3", "share_of_atoms": 0.455, "formation_energy_eV_per_atom": -1.716, "structure_is_from": "the Materials Project"}], "energy_above_that_mixture_meV_per_atom": -12}, "measured": ["Measured on LiAlAs2O7 (monoclinic): density 4.146 g/cm³ (calculated from lattice parameters, X-ray)."], "notes_on_the_results": {"notes": ["Through its 6 O, Li shares edges with 1 Al and 2 As, and corners with 2 Li (Li–O–Li 114°), 2 Al and 4 As. Through its 6 O, Al shares an edge with 1 Li, and corners with 2 Li and 6 As. Through its 4 O, As shares an edge with 1 Li, and corners with 2 Li, 3 Al and 1 As (As–O–As 129°).", "The relaxed crystal is itself among the listed phases, one from the Materials Project, and the Materials Project or the COD lists a sample in its space group.", "No moments survive from a start with parallel spins.", "The band gap is indirect, from a point near k = (0.09, 0, 0.39) to Γ. The least direct gap lies at Γ. Here k is in the reciprocal axes of the conventional cell."]}, "run_times": {"relaxation_and_ground_state": ["r²SCAN single point, 2 runs (11 atoms): 12 s (80 k-points, spin-polarised) and 15 s (324 k-points) on 4 vCPUs (AMD EPYC).", "r²SCAN relaxation (11 atoms, 80 k-points, 5 steps): 13 s on 4 vCPUs (AMD EPYC).", "r²SCAN single point with band energies, 3 runs (11 atoms, 80 k-points): from 8 s (bands at 11 k-points) to 17 s (bands at 146 k-points) on 4 vCPUs, summing to 34 s.", "Together these used 4.9 vCPU-minutes."]}}